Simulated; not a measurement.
{"material": "YCo2B2", "space_group": "I4/mmm (139)", "method": "Plane-wave PAW DFT in our DFT code, on a perfect, fully ordered crystal, which may really be disordered, or stable only at another pressure or temperature. The main method, r²SCAN, relaxed it at 0 K within its space group, and searched its primitive cell for a lower electronic or magnetic state. Its Fermi surface is in r²SCAN, PBEsol, LAK (the meta-GGA of Lebeda, Aschebrock and Kümmel), HSE06 and r²SCAN with spin–orbit coupling, all from that structure and any moments, with no further search. Spin–orbit coupling is left out unless it's named. The interpolated bands were cut into sheets at a row of energies, for a thermal mean at 295 K, and Chambers's formula was summed over the electrons' semiclassical orbits on them, without magnetic breakdown. Except in any section on phonons, the scattering isn't calculated. Every state is assumed to have either the same mean free path λ or the same relaxation time, whose size then cancels from the weak-field Hall coefficient.", "definitions": "The Hall tensor R is that of E = (R B) × J, and is negative for electrons. Its mean is a third of its trace. The Hall density is 1/|eR|, from that mean, and counts the carriers only for a single round pocket. ρλ is the resistivity times an equal path, and its mean is that of the mean conductivity. The Hall mobility is the size of the mean R over the mean resistivity, so in an anisotropic metal it mixes directions. It's left out where the anisotropy is extreme, or puts it above the mobility for every choice of axes. The ballistic conductance is per area of the named plane. x lies along a, y in the plane of a and b, and z at right angles to both.", "tests": "Our tests, as shares of a Hall tensor's largest component (or of 0.5e-10 m³/C, if that is more), for assumed scattering: in the main method, finer meshes and sheets moved about 4,000 metals' tensors at 0 K by a median 0.3%, about one in 100 by over 10%, and the worst by 56%. Our own sum over the triangles stands in for the orbits where the usual sheets failed, where ρλ differs over tenfold between directions, or where the tensors at 0 and 295 K lie very far apart. In PBEsol, VASP with BoltzTraP2 repeated 131 cells of up to 8 atoms within a median 2.5% for equal paths and 5% for equal times, though a tenth were over about 20% off, and the worst 73%. The finer settings moved the mean transverse magnetoresistance at 100 T nm by a median 0.3% of itself and up to 20%, where it's over 0.001%. HSE06's k-mesh is twice as coarse as the others', and neither it nor the phonons' meshes were tested.", "lab_check": "Our Hall coefficients missed their lab check, which was fixed beforehand for equal paths. In 15 nonmagnetic compounds at room temperature, two of them silicides and none an aluminide, the main method's differed from the measured ones by a median 59%, with one sign wrong, and 5 of 14 elements' signs were wrong too. For equal times the compounds' differed by 57%, with no sign wrong. With the phonons' own scattering they differed by 39%, with no sign wrong, in the 14 that gave a value. Most of the measurements are of films or were read off figures, and three doubtful ones were left out. Other studies of three of our worst misses, which we looked for only afterwards, differ from those used by up to tenfold and lie nearer to ours, so these figures may overstate our errors up to twofold.", "with_the_phonons'_scattering": "Its phonons weren't calculated, so its stability is unchecked too.", "Hall_coefficient_at_295_K_for_assumed_scattering_1e-10_m3_C": {"r²SCAN": {"equal_mean_free_paths": {"field along a": 1.88, "field along c": 2.89, "mean": 2.21}, "equal_relaxation_times": {"field along a": 2.01, "field along c": 2.42, "mean": 2.15}}, "PBEsol": {"equal_mean_free_paths": {"field along a": 1.58, "field along c": 3.21, "mean": 2.12}, "equal_relaxation_times": {"field along a": 1.95, "field along c": 2.85, "mean": 2.25}}, "LAK": {"equal_mean_free_paths": {"field along a": 1.84, "field along c": 2.17, "mean": 1.95}, "equal_relaxation_times": {"field along a": 2.02, "field along c": 1.98, "mean": 2.01}}, "HSE06": {"equal_mean_free_paths": {"field along a": 1.76, "field along c": 2.11, "mean": 1.88}, "equal_relaxation_times": {"field along a": 2.11, "field along c": 1.74, "mean": 1.99}}, "r²SCAN with spin–orbit coupling": {"equal_mean_free_paths": {"field along a": 1.88, "field along c": 2.85, "mean": 2.2}, "equal_relaxation_times": {"field along a": 2.03, "field along c": 2.42, "mean": 2.16}}}, "its_mean_for_equal_paths": {"sign": "All 5 methods with a value have it positive, though they share that assumption.", "range_across_methods_1e-10_m3_C": 0.33, "as_percent_of_their_mean_size": 16.0}, "from_that_mean": {"r²SCAN": {"sign": "as of holes", "Hall_density_1e22_per_cm3": 2.82, "Hall_density_per_atom": 0.331, "Hall_mobility_for_each_nm_of_path_cm2_V_s": 1.54}, "PBEsol": {"sign": "as of holes", "Hall_density_1e22_per_cm3": 2.94, "Hall_density_per_atom": 0.345, "Hall_mobility_for_each_nm_of_path_cm2_V_s": 1.49}, "LAK": {"sign": "as of holes", "Hall_density_1e22_per_cm3": 3.2, "Hall_density_per_atom": 0.376, "Hall_mobility_for_each_nm_of_path_cm2_V_s": 1.38}, "HSE06": {"sign": "as of holes", "Hall_density_1e22_per_cm3": 3.32, "Hall_density_per_atom": 0.391, "Hall_mobility_for_each_nm_of_path_cm2_V_s": 1.24}, "r²SCAN with spin–orbit coupling": {"sign": "as of holes", "Hall_density_1e22_per_cm3": 2.84, "Hall_density_per_atom": 0.333, "Hall_mobility_for_each_nm_of_path_cm2_V_s": 1.53}}, "by_band_in_r²SCAN_for_equal_paths": {"about": "The bands near the Fermi level, upwards in energy, but for those with next to no part. Two that a screw axis sticks together on a face of the zone count as one.", "bands": [{"percent_of_the_conductivity": 2.4, "part_of_the_mean_Hall_coefficient_1e-10_m3_C": 0.56}, {"percent_of_the_conductivity": 3.7, "part_of_the_mean_Hall_coefficient_1e-10_m3_C": 0.602}, {"percent_of_the_conductivity": 83.5, "part_of_the_mean_Hall_coefficient_1e-10_m3_C": 2.29}, {"percent_of_the_conductivity": 10.4, "part_of_the_mean_Hall_coefficient_1e-10_m3_C": -1.23}]}, "magnetoresistance": {"about": "The rise of the resistivity in a field, in % and to no finer than 0.001, for equal paths. It depends only on the field times the path. A mean is over fields and currents along x, y and z. These values have no lab check.", "transverse_mean": {"r²SCAN": {"100 T nm": 0.34, "1000 T nm": 13.0}, "PBEsol": {"100 T nm": 0.4, "1000 T nm": 14.0}, "LAK": {"100 T nm": 0.33, "1000 T nm": 13.0}, "HSE06": {"100 T nm": 0.3, "1000 T nm": 11.0}, "r²SCAN with spin–orbit coupling": {"100 T nm": 0.32, "1000 T nm": 13.0}}, "longitudinal_mean": {"r²SCAN": {"100 T nm": 0.1, "1000 T nm": 2.7}, "PBEsol": {"100 T nm": 0.12, "1000 T nm": 3.0}, "LAK": {"100 T nm": 0.089, "1000 T nm": 2.5}, "HSE06": {"100 T nm": 0.1, "1000 T nm": 2.6}, "r²SCAN with spin–orbit coupling": {"100 T nm": 0.086, "1000 T nm": 2.6}}, "in_r²SCAN_at_100_T_nm": {"field along x": {"current along x": 0.12, "current along y": 0.34, "current along z": 0.21}, "field along y": {"current along x": 0.34, "current along y": 0.12, "current along z": 0.21}, "field along z": {"current along x": 0.46, "current along y": 0.46, "current along z": 0.058}}}, "Fermi_surface": {"r²SCAN": {"rho_lambda_1e-16_ohm_m2": {"along a": 18.2, "along c": 10.1, "mean": 14.4}, "mean_speed_1e5_m_s": 5.51, "ballistic_conductance_1e15_S_m2": {"(001)": 0.665, "(100)": 0.428, "(110)": 0.476, "(101)": 0.478, "(111)": 0.484}}, "PBEsol": {"rho_lambda_1e-16_ohm_m2": {"along a": 18.6, "along c": 9.7, "mean": 14.2}, "mean_speed_1e5_m_s": 5.33, "ballistic_conductance_1e15_S_m2": {"(001)": 0.683, "(100)": 0.423, "(110)": 0.474, "(101)": 0.477, "(111)": 0.483}}, "LAK": {"rho_lambda_1e-16_ohm_m2": {"along a": 17.5, "along c": 10.2, "mean": 14.2}, "mean_speed_1e5_m_s": 5.43, "ballistic_conductance_1e15_S_m2": {"(001)": 0.664, "(100)": 0.443, "(110)": 0.49, "(101)": 0.489, "(111)": 0.496}}, "HSE06": {"rho_lambda_1e-16_ohm_m2": {"along a": 19.2, "along c": 10.7, "mean": 15.2}, "mean_speed_1e5_m_s": 6.78, "ballistic_conductance_1e15_S_m2": {"(001)": 0.631, "(100)": 0.399, "(110)": 0.455, "(101)": 0.451, "(111)": 0.463}}, "r²SCAN with spin–orbit coupling": {"rho_lambda_1e-16_ohm_m2": {"along a": 18.2, "along c": 10.1, "mean": 14.4}, "mean_speed_1e5_m_s": 5.49, "ballistic_conductance_1e15_S_m2": {"(001)": 0.665, "(100)": 0.428, "(110)": 0.476, "(101)": 0.478, "(111)": 0.484}}}, "at_0_K": {"Hall_coefficient_1e-10_m3_C": {"r²SCAN": {"equal_mean_free_paths": {"field along a": 1.88, "field along c": 2.96, "mean": 2.24}, "equal_relaxation_times": {"field along a": 2.01, "field along c": 2.45, "mean": 2.16}}}, "largest_change_of_a_component_with_finer_meshes_and_sheets_in_r²SCAN": {"equal_mean_free_paths": {"1e-10_m3_C": 0.001, "percent_of_the_largest_component": 0.0}, "equal_relaxation_times": {"1e-10_m3_C": 0.002, "percent_of_the_largest_component": 0.1}}}, "copper_calculated_likewise": {"Hall_coefficient_at_295_K_1e-10_m3_C": {"with_the_phonons'_scattering": {"r²SCAN": -0.399, "PBEsol": -0.389, "RPBE": -0.477}, "equal_mean_free_paths": {"r²SCAN": -0.357, "PBEsol": -0.358, "LAK": -0.35, "HSE06": -0.375}, "equal_relaxation_times": {"r²SCAN": -0.452, "PBEsol": -0.453, "LAK": -0.444, "HSE06": -0.472}}, "transverse_magnetoresistance_at_100_T_nm_percent": {"r²SCAN": 0.027, "PBEsol": 0.027, "LAK": 0.027, "HSE06": 0.028}}, "structure_in_r²SCAN": {"conventional_cell": {"lengths_A": [3.5314, 3.5314, 9.4233], "angles_deg": [90.0, 90.0, 90.0]}, "primitive_vectors_A": [[-1.7657, 1.7657, 4.7116], [1.7657, -1.7657, 4.7116], [1.7657, 1.7657, -4.7116]], "fractional_sites": [["Y", 0.0, 0.0, 0.0], ["Co", 0.75, 0.25, 0.5], ["Co", 0.25, 0.75, 0.5], ["B", 0.3451, 0.3451, 0.0], ["B", 0.6549, 0.6549, 0.0]]}, "run_times": ["r²SCAN relaxation of the crystal, with a search for lower electronic states, in our DFT code (5 atoms): 476 s on 32 vCPUs (Intel Xeon).", "r²SCAN Fermi sheets at 295 K, with their orbits in a magnetic field, in our DFT code (5 atoms): 208 s on 16 vCPUs (Intel Xeon).", "r²SCAN Fermi sheets at 0 K, with their orbits in a magnetic field, in our DFT code, 2 runs (5 atoms): 14 to 131 s each on 16 vCPUs (AMD EPYC, AMD EPYC 9755).", "PBEsol Fermi sheets at 295 K, with their orbits in a magnetic field, in our DFT code (5 atoms): 113 s on 16 vCPUs (AMD EPYC 9755).", "LAK Fermi sheets at 295 K, with their orbits in a magnetic field, in our DFT code (5 atoms): 59 s on 16 vCPUs (AMD EPYC 9755).", "HSE06 Fermi sheets at 295 K, with their orbits in a magnetic field, in our DFT code (5 atoms): 191 s on 16 vCPUs (Intel Xeon).", "r²SCAN with spin–orbit coupling Fermi sheets at 295 K, with their orbits in a magnetic field, in our DFT code (5 atoms): 94 s on 16 vCPUs (AMD EPYC 9755)."]}